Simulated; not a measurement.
{"formula": "KIrHCl6", "space_group": "P1", "property": "band gap", "method": {"name": "HSE06, without phonons or spin–orbit coupling", "program": "The DFT code (and the DFT code for the ground state's spin–orbit coupling)", "known_error": "In our one test on a magnet of a 4d or 5d metal HSE06's gap was about 2 eV wider than the measured one, and in 44 magnetic insulators of 3d metals it missed by 0.7 eV on average."}, "notes": ["Whether the gap is direct is judged in the zone of the magnetic cell, which is twice as large as the crystal's primitive cell and folds its bands.", "HSE06 with spin–orbit coupling isn't set up here for magnets.", "Spin–orbit coupling, which is left out, may change this gap.", "An atomic sphere holds only a third to three quarters of a 4d or 5d ion's spin.", "The remaining notes are on the crystal's structure and ground state.", "The magnetic orders were compared without spin–orbit coupling, which is strong on Ir, and can change which is lowest.", "r²SCAN+rVV10 can choose the wrong magnetic order, or give one to a crystal that really has none."], "structure": {"cell": {"a": 6.065, "b": 6.203, "c": 6.513, "alpha": 96.76, "beta": 98.42, "gamma": 113.69}, "sites": [["K", "1a", 0, 0, 0], ["Ir", "1a", 0.8447, 0.3482, 0.4774], ["H", "1a", 0.3787, 0.3823, 0.4889], ["Cl", "1a", 0.0281, 0.5283, 0.2168], ["Cl", "1a", 0.0902, 0.139, 0.4984], ["Cl", "1a", 0.1501, 0.6505, 0.7361], ["Cl", "1a", 0.5475, 0.0402, 0.2129], ["Cl", "1a", 0.5993, 0.5643, 0.4659], ["Cl", "1a", 0.6539, 0.1666, 0.731]], "relaxed_in": "r²SCAN+rVV10", "starting_structure": "a calculated one from the Alexandria database"}, "values": {"band_gap_eV": 1.5, "gap_type": "direct", "least_direct_gap_eV": 1.5, "band_gap_with_spin_orbit_eV": null, "sizes_of_the_largest_moments_within_atomic_spheres_μB": {"Ir": 0.55}}, "ground_state": {"method": "r²SCAN+rVV10", "program": "The DFT code, and the DFT code for spin–orbit coupling, in r²SCAN's locally collinear form", "energy_above_hull_meV_per_atom": 44, "band_gap_eV": 0.41, "band_gap_with_spin_orbit_eV": 0.44, "magnetic_order": "antiferromagnetic"}, "notes_on_the_results": {"notes": ["The remaining notes are on the crystal's structure and ground state.", "The two runs' gaps are 0.46 eV with the coupling and 0.43 eV without it, and the gap that is given adds that change to the ground state's own. The spins' common axis was held where it started, and another may be lower in energy.", "With spin–orbit coupling, Ir's spin density can point many ways within each atom, and r²SCAN has no unique form for that. The run with it takes the locally collinear form, which follows the spin's direction at each point. The gap and Ir's spin can depend strongly on that choice, and on the code. The projected form, which is the DFT code's default and takes only the spin along one axis, tends to give narrower gaps, and the multicollinear form wider ones. None is known to be the most accurate."]}, "run_times": {"this_property": ["HSE06 single point with band energies (18 atoms, 18 k-points, bands at 8 k-points, spin-polarised): 62 s on 16 vCPUs (Intel Xeon)."]}}